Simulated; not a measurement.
{"formula": "C7NClF4", "space_group": "Pca2_1", "property": "refractive index and optical absorption", "method": {"name": "r²SCAN+rVV10 by independent particles, moved to HSE06's gap, without excitons, local fields, phonons or spin–orbit coupling", "program": "dft", "known_error": "In our tests on three crystals of molecules or rare-gas atoms the refractive index was 6 to 9% too high, partly because their relaxed cells are denser than the measured ones."}, "notes": ["Local fields, which are strong in a molecule or a molecular ion, would lower the index most along its bonds, and can halve the birefringence.", "The onsets rest on HSE06's gap, which is too narrow in such crystals, and leave out excitons, which lower a real edge and so take back much of that error, or reverse it. In our two tests, that gap lay 0.3 and 0.4 eV above the measured edge of absorption.", "The remaining notes are on the crystal's structure and ground state.", "In a crystal of molecules, the gap in r²SCAN+rVV10 was typically 35 to 45% narrower than by G₀W₀ in our tests."], "values": {"refractive_index_at_long_wavelengths": 1.76, "electronic_permittivity": 3.11, "refractive_index_at_589_nm": 1.82, "refractive_index_at_589_nm_by_polarisation": {"along a": 1.86, "along b": 1.87, "along c": 1.72}, "birefringence_at_long_wavelengths": 0.136, "birefringence_at_589_nm": 0.152, "abbe_number": 18, "onset_of_direct_absorption_at_1_per_μm_eV": 4.47, "onset_above_band_gap_eV": 0.0, "onset_of_direct_absorption_at_10_per_μm_eV": 4.54, "direct_absorption_at_589_nm_per_μm": 0, "efficiency_of_an_ideal_solar_cell_0.5_μm_thick_by_direct_absorption_percent": 0.0}, "structure": {"cell": {"a": 11.385, "b": 6.121, "c": 9.848}, "sites": [["C", "4a", 0.0032, 0.0057, 0], ["C", "4a", 0.0351, 0.3494, 0.1219], ["C", "4a", 0.0741, 0.1432, 0.0808], ["C", "4a", 0.1031, 0.4783, 0.2062], ["C", "4a", 0.1844, 0.0735, 0.1251], ["C", "4a", 0.2126, 0.4063, 0.2502], ["C", "4a", 0.2524, 0.202, 0.2092], ["N", "4a", 0.0548, 0.11, 0.4359], ["Cl", "4a", 0.2064, 0.5625, 0.8578], ["F", "4a", 0.062, 0.6701, 0.2475], ["F", "4a", 0.0682, 0.5776, 0.5794], ["F", "4a", 0.1461, 0.1243, 0.7544], ["F", "4a", 0.2246, 0.8789, 0.0879]], "relaxed_in": "r²SCAN+rVV10", "starting_structure": "a measured one from the Crystallography Open Database"}, "ground_state": {"method": "r²SCAN+rVV10", "program": "dft", "energy_above_hull_meV_per_atom": 326, "magnetic_order": "none"}, "notes_on_the_results": {"notes": ["Every transition is moved up by 0.85 eV, which makes the least direct gap 4.47 eV, as in HSE06. That is also its band gap.", "The transition across r²SCAN+rVV10's least direct gap, at Γ, is allowed: its Kane energy 2|p|²/m is 1.66 eV, as a mean over polarisations (2.9 along a, 2.1 along b and 0.00 along c). That is summed over the 4 transitions within about 0.03 eV of the lowest.", "Some polarisation reaches 1 per μm at 4.47 eV, and at 4.55 eV all of them do, a spread of 0.08 eV. By axis, it is first reached at 4.47 eV along a, 4.47 eV along b and 4.55 eV along c.", "Up to 11 eV, the mean ε₂, smoothed by 0.1 eV, has peaks of 10 at 4.9 eV, 4.8 at 6.2 eV, 1.3 at 8.1 eV and 3.7 at 9.1 eV.", "The remaining notes are on the crystal's structure and ground state.", "Its volume ends 7% smaller than in the measured structure from which it began. The calculation leaves out thermal and zero-point expansion."]}, "run_times": {"this_property": ["HSE06 single point with band energies (52 atoms, 12 k-points, bands at 6 k-points): 53 s on 32 vCPUs (Intel Xeon).", "r²SCAN+rVV10 single point with independent-particle optics (52 atoms, 45 k-points, 285 bands, k·p interpolation between the k-points): 87 s on 16 vCPUs (Intel Xeon).", "r²SCAN+rVV10 single point with independent-particle optics (52 atoms, 45 k-points, 1 k-point for the optics, 87 empty bands): 27 s on 16 vCPUs (AMD EPYC).", "Together these used 59 vCPU-minutes."]}}